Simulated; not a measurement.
{"formula": "Bi2O3", "space_group": "P2_1/c", "property": "the gap and the moments in a hybrid functional", "method": {"name": "a hybrid functional, starting from the crystal as relaxed in r²SCAN", "program": "dft", "settings": {"hybrid": "r2SCANh"}, "run_in": "r²SCANh", "as_run": ["The DFT code calculated the crystal as relaxed in r²SCAN, with no atom moved, in r²SCANh, which has 10% exact exchange at every range, with the rest of exchange and correlation from r²SCAN."], "in_general": "Bands and any moments are made self-consistent in the hybrid from the ground state's magnetic order, with atoms held and without spin–orbit coupling. The less a crystal screens, the more exact exchange it needs. In our tests against 125 nonmagnetic solids' measured gaps, HSE06 was mostly nearer where PBE0 gave under 5 eV, which averaged 0.5 too wide. PBE0 was nearer above. Beyond 6.5 eV both fell short. The DFT code gives the levels and the moments, and our own scripts find the band edges among them.", "caveats": ["Spin–orbit coupling, which is left out, may narrow this gap. In our tests on 266 insulators with bismuth, pooled over methods from PBE and r²SCAN to hybrids and G₀W₀, it took 0.45 eV off the gap in the median, and up to 1.7."]}, "notes": ["The DFT code calculated the crystal as relaxed in r²SCAN, with no atom moved, in r²SCANh, which has 10% exact exchange at every range, with the rest of exchange and correlation from r²SCAN."], "structure": {"cell": {"a": 5.87, "b": 8.222, "c": 7.514, "beta": 112.94}, "sites": [["Bi", "4e", 0.0239, 0.1821, 0.3623], ["Bi", "4e", 0.4589, 0.5419, 0.723], ["O", "4e", 0.232, 0.5288, 0.9911], ["O", "4e", 0.2652, 0.5478, 0.3731], ["O", "4e", 0.277, 0.1963, 0.2084]], "relaxed_in": "r²SCAN", "starting_structure": "a measured one from the Crystallography Open Database"}, "values": {"band_gap_by_r²SCANh_in_eV": 3.39}, "notes_on_the_results": {"notes": ["Band gap (r²SCANh): 3.39 eV, indirect, from a point near k = (0.14, 0, −0.52) to Γ. The least direct gap is 3.60 eV, at a point near k = (0.26, 0, 0.28). Spin–orbit coupling, which is left out, may narrow this gap. In our tests on 266 insulators with bismuth, pooled over methods from PBE and r²SCAN to hybrids and G₀W₀, it took 0.45 eV off the gap in the median, and up to 1.7. r²SCAN's own gap is 2.76 eV, and its least direct gap is 2.97 eV. Here k is in the reciprocal axes of the conventional cell."]}, "run_times": {"this_calculation": ["r²SCANh single point with band energies (20 atoms, 36 k-points, bands at 10 k-points): 3.7 min on 16 vCPUs (Intel Xeon)."]}}